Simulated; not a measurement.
{"formula": "KPb2NpO6", "space_group": "C2/m", "property": "orbital make-up of the electronic states", "method": {"name": "r²SCAN, with Löwdin's projections of the states", "program": "our DFT code", "known_error": "In our tests on 61 crystals, our DFT code and VASP agreed within 0.05 eV on a centre and 1 point on a share nine times in ten, but another choice of orbitals often changes a share by 10 to 60% of itself, and typically moves a centre by 0.1 eV, or by 0.3 for an early metal's d and 0.7 for a metal's p."}, "notes": ["Our DFT code projects the states on free atoms' orbitals, made orthogonal by Löwdin's method, and our own script averages over energy, so counts and shares are approximate.", "A shell's centre is the mean energy of the middle 80% of its filled states, over all its element's atoms, and its marks are the means around their 10% and 90% points. Its count includes its share of the bonds, so a formally empty shell has one too.", "What a shell has below the lowest energy that is counted, as in the 2s bands of N, O and F, is left out, so its count can be short.", "Energies are from the valence-band top, and states are counted down to −12 eV, or −17 for K 3p and Pb 6s. A shell may have gaps between its marks, so its centre is a mean and needn't be a level. Weight in a distant band can pull a mark far out, and the centre too.", "In reality the 5f states of Np are much changed by spin–orbit coupling and by correlation, which are left out, so their figures are only a rough guide.", "The shares of the highest filled and the lowest empty state are means over any states that are degenerate with them. Those within 0.3 eV can differ, since a flatter band nearby can outweigh that state.", "The rest of the states lies in shells that aren't named, such as most elements' outer s, or in no orbital, as between the atoms. Most metals' empty p shells aren't projected on, so their neighbours' counts and shares take in part of that weight.", "The d shell of Np is wide enough to take in part of the neighbours' states, so its weight in the filled states can be too high.", "These states are calculated without spin–orbit coupling, which would split Pb 6p.", "The remaining notes are on the crystal's structure and ground state.", "Where empty 5f levels set the gap, that in r²SCAN can be far narrower than a hybrid functional's, and we haven't tested it against measurement.", "With spin–orbit coupling a gap in r²SCAN is usually too narrow, so it needn't be nearer the real one than the gap without."], "structure": {"cell": {"a": 10.681, "b": 5.951, "c": 6.746, "beta": 122.19}, "sites": [["K", "2a", 0, 0, 0], ["Pb", "4i", 0.2456, 0, 0.6738], ["Np", "2d", 0, 0.5, 0.5], ["O", "4i", 0.322, 0, 0.2137], ["O", "8j", 0.0914, 0.2596, 0.3809]], "relaxed_in": "r²SCAN", "starting_structure": "a calculated one from the Alexandria database"}, "values": {"filled_shells": {"K 3p": {"electrons_per_atom": 6.0, "centre_eV": -11.75, "lower_mark_eV": -11.8, "upper_mark_eV": -11.6}, "Pb 6s": {"electrons_per_atom": 1.8, "centre_eV": -5.42, "lower_mark_eV": -7.2, "upper_mark_eV": -0.7}, "Pb 6p": {"electrons_per_atom": 0.9, "centre_eV": -2.38, "lower_mark_eV": -3.9, "upper_mark_eV": -0.6}, "Np 6d": {"electrons_per_atom": 1.7, "centre_eV": -3.61, "lower_mark_eV": -5.8, "upper_mark_eV": -2.2}, "Np 5f": {"electrons_per_atom": 3.5, "centre_eV": -2.06, "lower_mark_eV": -3.2, "upper_mark_eV": -0.6}, "O 2p": {"electrons_per_atom": 4.6, "centre_eV": -2.13, "lower_mark_eV": -4.0, "upper_mark_eV": -0.6}}, "shares_within_0.3_eV_of_the_valence_band_top_percent": {"O 2p": 71, "Pb 6s": 10, "Np 5f": 8, "Pb 6p": 6, "Np 6d": 1, "the rest": 5}, "shares_within_0.3_eV_of_the_conduction_band_bottom_percent": {"Np 5f": 98, "O 2p": 1}, "shares_of_the_highest_filled_state_percent": {"O 2p": 66, "Np 5f": 16, "Pb 6s": 9, "Pb 6p": 4, "the rest": 5}, "shares_of_the_lowest_empty_state_percent": {"Np 5f": 99, "Pb 6p": 1, "O 2p": 1}}, "ground_state": {"method": "r²SCAN", "program": "our DFT code", "energy_above_hull_meV_per_atom": 82, "magnetic_order": "none"}, "notes_on_the_results": {"notes": ["The highest energy at which K 3p holds most of the states is −11.58 eV, and the next band begins 4.10 eV above that.", "The remaining notes are on the crystal's structure and ground state.", "The crystal's relaxation began in space group P1 with 10 atoms in the primitive cell, and ended within 0.03 Å of the higher symmetry of space group C2/m."]}, "run_times": {"this_property": ["Our DFT code, r²SCAN single point with density of states (10 atoms, 150 k-points, 1,430-point k-mesh for the density of states): 61 s on 16 vCPUs (Intel Xeon)."]}}